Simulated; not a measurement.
{"formula": "InAlSe3", "space_group": "Cmc2_1", "property": "refractive index and optical absorption", "method": {"name": "r²SCAN+rVV10 by independent particles, moved to HSE06's gap, without excitons, local fields, phonons or spin–orbit coupling", "program": "dft", "known_error": "In our tests on 54 crystals with direct gaps over 1.2 eV, it missed the refractive index measured below the gap by 3% on average, while Abbe numbers were about a quarter too high, and absorption near the edge was often only half the measured."}, "notes": ["Local fields would lower the index and the absorption most for light polarised perpendicular to its layers. In our tests on four layered semiconductors, that index less the one within the layers was 0.2 to 0.6 too high, so a large birefringence may be half the real one, and a small one many times too small or of the wrong sign.", "The onsets share the error of HSE06's gap. In our tests on 150 semiconductors to which it gave 1 to 4 eV, HSE06 missed the measured gap by 0.3 eV on average, and was up to about 1 eV too narrow in ionic ones.", "The remaining notes are on the crystal's structure and ground state.", "The gap in r²SCAN+rVV10 is typically 20 to 30% too narrow, by our tests."], "caution": "Some of these results are doubtful; see the notes after them.", "structure": {"cell": {"a": 3.927, "b": 20.327, "c": 6.438}, "sites": [["In", "4a", 0, 0.1652, 0], ["Al", "4a", 0, 0.3828, 0.0633], ["Se", "4a", 0, 0.0638, 0.7053], ["Se", "4a", 0, 0.2784, 0.2465], ["Se", "4a", 0, 0.3973, 0.6995]], "relaxed_in": "r²SCAN+rVV10", "starting_structure": "a calculated one from the Alexandria database"}, "values": {"refractive_index_at_long_wavelengths": 2.63, "electronic_permittivity": 6.93, "refractive_index_at_589_nm": 2.95, "refractive_index_at_589_nm_by_polarisation": {"along a": 2.97, "along b": 2.92, "along c": 2.97}, "birefringence_at_long_wavelengths": 0.087, "birefringence_at_589_nm": 0.048, "abbe_number": null, "onset_of_direct_absorption_at_1_per_μm_eV": 2.22, "onset_above_band_gap_eV": 0.23, "onset_of_direct_absorption_at_10_per_μm_eV": 2.92, "direct_absorption_at_589_nm_per_μm": 0.14, "efficiency_of_an_ideal_solar_cell_0.5_μm_thick_by_direct_absorption_percent": 16.4}, "ground_state": {"method": "r²SCAN+rVV10", "program": "dft", "energy_above_hull_meV_per_atom": 8, "magnetic_order": "none"}, "notes_on_the_results": {"notes": ["Every transition is moved up by 0.37 eV, which makes the least direct gap 2.09 eV, as in HSE06. The band gap in HSE06 is 2.00 eV, and without phonons nothing is absorbed between the two.", "The transition across r²SCAN+rVV10's least direct gap, at Γ, is weak: its Kane energy 2|p|²/m is 0.27 eV, as a mean over polarisations (0.80 along a, 0.00 along b and 0.00 along c). The first transition at that point whose mean Kane energy is 1 eV or more lies 0.11 eV higher.", "Some polarisation reaches 1 per μm at 2.19 eV, and at 2.32 eV all of them do, a spread of 0.13 eV. By axis, it is first reached at 2.24 eV along a, 2.19 eV along b and 2.32 eV along c.", "Up to 9 eV, the mean ε₂, smoothed, has peaks of 5.7 at 3.8 eV and 11 at 6.3 eV.", "Light of 589 nm lies above the direct gap, so the index there is the real part of a complex one, which we haven't tested and which can change fast with the wavelength. The mean index rises by 0.2920 from 656 to 486 nm, for an Abbe number of 6.7, which doesn't count, since the crystal absorbs at or near those wavelengths.", "Sunlight (AM1.5G) offers 14.7 mA/cm² above the band gap of 2.00 eV, of which a film 500 nm thick on a mirror, with no reflection at its front, absorbs 10.6 by direct transitions. With only the radiative loss of a perfect absorber with that gap, a film's efficiency would be 16.4%.", "Spin–orbit coupling, which is left out, narrows the band gap by 0.05 eV, and may move the onsets by as much.", "The remaining notes are on the crystal's structure and ground state.", "The crystal lies 8 meV per atom above another structure of this formula, one from the Materials Project in space group P6_1."]}, "run_times": {"this_property": ["HSE06 single point with band energies (10 atoms, 36 k-points, bands at 7 k-points): 39 s on 16 vCPUs (AMD EPYC).", "r²SCAN+rVV10 single point with independent-particle optics, 2 runs (10 atoms, 60 k-points): 33 s (1 k-point for the optics, 19 empty bands) and 4.3 min (47 empty bands) on 4 vCPUs (AMD EPYC).", "Together these used 30 vCPU-minutes."]}}